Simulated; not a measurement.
{"formula": "ZnGe13Si17P", "space_group": "Pm", "property": "relaxed structure and formation energy", "method": {"name": "r²SCAN", "program": "dft", "known_error": "On alloys and other crystals with few anions or none in our tests, it missed measured formation enthalpies by 0.05 eV per atom and volumes by 1.5% on average. Its competing phases and elements may have used any of our builds. Put on one zero, their energies agreed within 0.13 meV per atom in nine of ten, but about one magnetic run in fifty ended in another state."}, "notes": ["A learned potential took the relaxation's first steps, and DFT finished it. No distortion of lower symmetry was looked for, except any that an order of spins or orbitals brings, so the crystal may be unstable against one.", "The hull is built from a list of measured and predicted phases of these elements, in the same method. Most of those were relaxed by a learned potential and then loosely by DFT, which in a few left the potential's cell as it was.", "The states at the Fermi level are averaged over about 0.1 eV.", "A label such as Ge1 counts that element's sites, in the structure's order.", "The formation energy is relative to hcp Zn, diamond Ge, diamond Si and black P (measured enthalpies usually start from red P or else from white P, which lies higher).", "Our list of phases has no other structure of this formula, so none was compared."], "values": {"formation_energy_eV_per_atom": 0.016, "energy_above_hull_meV_per_atom": 41, "cohesive_energy_eV_per_atom": 4.19, "band_gap_eV": 0.0, "states_at_fermi_level_per_eV_per_atom": 0.12, "unenhanced_sommerfeld_coefficient_mJ_per_K2_per_mol_of_atoms": 0.29, "density_g_per_cm3": 3.73, "volume_Å3_per_atom": 21.1, "magnetic_order": "none", "dimensions_of_bonding": 3, "is_polar": true, "nearest_neighbours_Å": {"Si–P": 2.26, "Zn–P": 2.34, "Si–Si": 2.35, "Ge–P": 2.36, "Ge–Si": 2.39, "Zn–Si": 2.39}, "neighbours": {"Zn": "2 P at 2.34 Å and 2 Si at 2.39 and 2.41 Å [ZnP₂Si₂ tetrahedron, angles 100 to 113°]", "Ge1, Ge11, Ge12 and Ge13": "3 Si at 2.40 to 2.41 Å and 1 Ge at 2.45 to 2.46 Å", "Ge2": "4 Si (3 at 2.40 and 1 at 2.41 Å) [tetrahedron]", "Ge3, Ge4 and Ge6": "2 Si at 2.39 to 2.41 Å and 2 Ge at 2.44 to 2.46 Å", "Ge5, Ge8, Ge9 and Ge10": "1 Si at 2.40 to 2.42 Å and 3 Ge at 2.43 to 2.45 Å", "Ge7": "1 P at 2.36 Å and 3 Si (2 at 2.39 and 1 at 2.42 Å) [GePSi₃ tetrahedron]", "Si1, Si8, Si10, Si11, Si13, Si14 and Si17": "3 Si at 2.35 to 2.38 Å and 1 Ge at 2.40 to 2.41 Å", "Si2, Si4, Si6, Si15 and Si16": "1 Si at 2.35 to 2.36 Å and 3 Ge at 2.40 to 2.42 Å", "Si3": "2 Si at 2.35 and 2.37 Å and 2 Ge at 2.40 Å", "Si5": "1 Zn at 2.39 Å and 3 Ge (2 at 2.39 and 1 at 2.40 Å)", "Si7": "4 Si (2 at 2.37 and 2 at 2.38 Å) [tetrahedron]", "Si9": "2 Si at 2.36 Å, 1 Ge at 2.39 Å and 1 Zn at 2.41 Å", "Si12": "1 P at 2.26 Å, 2 Si at 2.36 Å and 1 Ge at 2.42 Å", "P": "1 Si at 2.26 Å, 2 Zn at 2.34 Å and 1 Ge at 2.36 Å [PSiZn₂Ge tetrahedron, angles 107 to 113°]"}, "shortest_distances_of_other_pairs_Å": {"Zn–Ge": 3.81, "Zn–Zn": 3.91}, "lowest_mixture_of_other_formulas": [{"formula": "Si", "share_of_atoms": 0.516}, {"formula": "Ge", "share_of_atoms": 0.406}, {"formula": "ZnSiP2", "space_group": "I-42d", "share_of_atoms": 0.062, "formation_energy_eV_per_atom": -0.404, "structure_is_from": "the Materials Project"}, {"formula": "Zn", "share_of_atoms": 0.016}], "energy_above_that_mixture_meV_per_atom": 41}, "structure": {"cell": {"a": 5.54, "b": 3.914, "c": 31.138, "beta": 90.11}, "sites": [["Zn", "1a", -0.0094, 0, 0.0001], ["Ge", "1a", 0.0187, 0, 0.6235], ["Ge", "1a", 0.0247, 0, 0.8764], ["Ge", "1a", 0.0302, 0, 0.1223], ["Ge", "1a", 0.266, 0, 0.4358], ["Ge", "1a", 0.2691, 0, 0.6885], ["Ge", "1b", 0.5162, 0.5, 0.1855], ["Ge", "1b", 0.512, 0.5, 0.9387], ["Ge", "1b", 0.528, 0.5, 0.4356], ["Ge", "1b", 0.53, 0.5, 0.688], ["Ge", "1b", 0.7676, 0.5, 0.1209], ["Ge", "1b", 0.7751, 0.5, 0.2498], ["Ge", "1b", 0.7776, 0.5, 0.5007], ["Ge", "1b", 0.7805, 0.5, 0.753], ["Si", "1a", 0.0179, 0, 0.3722], ["Si", "1a", 0.0281, 0, 0.5001], ["Si", "1a", 0.027, 0, 0.2496], ["Si", "1a", 0.031, 0, 0.7527], ["Si", "1a", 0.2632, 0, 0.9407], ["Si", "1a", 0.2659, 0, 0.1872], ["Si", "1a", 0.2744, 0, 0.3116], ["Si", "1a", 0.2774, 0, 0.5615], ["Si", "1a", 0.2732, 0, 0.0591], ["Si", "1a", 0.2806, 0, 0.8138], ["Si", "1b", 0.5187, 0.5, 0.5626], ["Si", "1b", 0.51, 0.5, 0.0581], ["Si", "1b", 0.5178, 0.5, 0.3119], ["Si", "1b", 0.5222, 0.5, 0.8154], ["Si", "1b", 0.7684, 0.5, 0.6238], ["Si", "1b", 0.7733, 0.5, 0.8766], ["Si", "1b", 0.7753, 0.5, 0.3723], ["P", "1b", 0.7583, 0.5, 0.0006]], "relaxed_in": "r²SCAN", "before_relaxation": {"source": "a calculated one from the Open Quantum Materials Database", "space_group": "Pm", "cell": {"a": 5.58, "b": 3.943, "c": 31.418, "beta": 90.09}, "sites": [["Zn", "1a", 0, 0, 0], ["Ge", "1a", 0.0157, 0, 0.6224], ["Ge", "1a", 0.0275, 0, 0.8749], ["Ge", "1a", 0.0381, 0, 0.1231], ["Ge", "1a", 0.2637, 0, 0.4359], ["Ge", "1a", 0.2661, 0, 0.6874], ["Ge", "1b", 0.5185, 0.5, 0.1865], ["Ge", "1b", 0.5178, 0.5, 0.9379], ["Ge", "1b", 0.5278, 0.5, 0.4356], ["Ge", "1b", 0.5284, 0.5, 0.6867], ["Ge", "1b", 0.7714, 0.5, 0.1214], ["Ge", "1b", 0.7767, 0.5, 0.2511], ["Ge", "1b", 0.7772, 0.5, 0.5009], ["Ge", "1b", 0.779, 0.5, 0.752], ["Si", "1a", 0.0164, 0, 0.3724], ["Si", "1a", 0.0277, 0, 0.5003], ["Si", "1a", 0.0289, 0, 0.251], ["Si", "1a", 0.0294, 0, 0.7516], ["Si", "1a", 0.2661, 0, 0.9395], ["Si", "1a", 0.2669, 0, 0.1887], ["Si", "1a", 0.2756, 0, 0.3125], ["Si", "1a", 0.2772, 0, 0.561], ["Si", "1a", 0.28, 0, 0.0594], ["Si", "1a", 0.2809, 0, 0.8121], ["Si", "1b", 0.5159, 0.5, 0.5623], ["Si", "1b", 0.5173, 0.5, 0.058], ["Si", "1b", 0.5169, 0.5, 0.3129], ["Si", "1b", 0.5208, 0.5, 0.8142], ["Si", "1b", 0.7661, 0.5, 0.6227], ["Si", "1b", 0.7745, 0.5, 0.875], ["Si", "1b", 0.7754, 0.5, 0.3726], ["P", "1b", 0.7637, 0.5, 0.0002]]}}, "notes_on_the_results": {"notes": ["No moments survive from a start with parallel spins.", "Its Fermi level lies about 0.4 eV below a gap of about 0.3 eV, with 1 hole between them for every 32 atoms."]}, "run_times": {"relaxation_and_ground_state": ["The learned potential PET-MAD, first guess at the structure, which DFT may not use (32 atoms): 20 s on 4 vCPUs (AMD EPYC).", "r²SCAN single point, 5 runs (32 atoms): from 12 s (20 k-points, spin-polarised) to 2.5 min (140 k-points, spin-polarised) on 16 vCPUs, summing to 4.3 min.", "r²SCAN relaxation (32 atoms, 60 k-points, 6 steps): 30 s on 16 vCPUs (AMD EPYC).", "r²SCAN single point with band energies (32 atoms, 60 k-points, bands at 129 k-points): 2.6 min on 16 vCPUs (Intel Xeon).", "Together these used 2.0 vCPU-hours."]}}